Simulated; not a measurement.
{"title": "Selective deposition: binding and first reactions of Hf(MeCp)₂Me(OMe) [methoxo(methyl)bis(methylcyclopentadienyl)hafnium] on bare cubic TaN(100), distorted", "notation": "A star marks what is bound to the surface. MeCp is methylcyclopentadienyl, Me is methyl and OMe is methoxo.", "series": [{"series": "Selective deposition: Hf(MeCp)₂Me(OMe) [methoxo(methyl)bis(methylcyclopentadienyl)hafnium] on each surface", "what_changes": "the surface"}, {"series": "Selective deposition: each precursor on bare cubic TaN(100), distorted", "what_changes": "the precursor"}], "method": {"slab": "The slab was cut from the bulk crystal, with 3 atomic layers. The lowest is held at the bulk's places. The best arrangements from annealing with the learned potential PET-MAD-S were at most 0.01 eV lower in DFT. For this record DFT relaxed all but the 32 held atoms of the slab's 96 (Ta₄₈N₄₈), in a periodic cell of 12.41 by 12.41 Å at 90° (1.54 nm²) that is 27.5 Å high.", "dft": "Plane-wave PAW DFT, with a cutoff of 540 eV (around which the plane waves fade out), a 3×3 mesh of k-points centred on Γ, Gaussian smearing of 0.2 eV and a dipole correction. Each gas is one molecule in a box, at the same cutoff. Structures were converged on r²SCAN+rVV10's own forces, to 0.03 eV/Å unless a doubt says otherwise, by our optimiser, in which a learned potential only chooses the next point. Each energy is then a single point with a search for lower electronic states, magnetic ones included. The values in optB88-vdW, rev-vdW-DF2 and RPBE are such single points on r²SCAN+rVV10's structures, and not those methods' own minima or saddles. RPBE has no dispersion term, so can put a state that dispersion binds, as it does a large adsorbed molecule, far too high.", "search_for_poses": "Poses of the whole molecule were proposed by the learned potential PET-MAD-S 1.6.0 and another learned potential, from 240 starts and by brief heating. DFT relaxed 7 of the lowest. The bound state is the lowest that stayed whole, of those and of the reactions' own starts, and a lower one may exist.", "search_for_reactions": "The sorts of reaction were chosen by rule, from the molecule's groups and the face's sites. Each was searched with the potential PET-MAD (PET-MAD-S 1.6, learned from r²SCAN without spin), with D3(BJ) added, from many docked starts at a few sites of each kind and from the lowest poses, by climbing from half-made bonds and by driving them. It would flatten this face, so its forces on the face's atoms were shifted to vanish at DFT's structure. DFT followed the likeliest paths of the likeliest sorts, going by their tops and by how firmly their products are held. A product is its own path's, and a lower one may lie at another site. No barrier was searched for between the gas, the bound state and a path's own start. A lower path, or another reaction altogether, may exist.", "states": "All of these are r²SCAN+rVV10's, unless a key names another method. An atom's number is its place in the cell, and a bonded neighbour is any atom within about 1.3 times the sum of the covalent radii, which at a saddle can be a mere contact. Energies count from the surface before the step, with any arriving gas far away. An imaginary wavenumber is from DFT's curvature along a direction that the optimiser's model gave, so its size is a lower limit. Atoms' moments are Hirshfeld's. Where a molecule has no bound empty level, its LUMO is a state of its box. A d band's centre is taken from 10 eV below the Fermi level to 5 eV above. The dipole is the whole cell's, and is positive where its positive end is on top. Positions are those of the molecule and the atoms that hold it, with the vacuum along +z."}, "known_errors": ["This method's transition states missed our check against measurements: r²SCAN+rVV10 put 18 of 19, mostly of small molecules on silicon and metals, lower against the gas than experiments do, and was off by 0.38 eV on average (76% of their mean size, or 3.7 decades in a rate at 250 °C), and rev-vdW-DF2 by 0.30 eV (59%). A second check judged r²SCAN+rVV10's mean errors by pass marks that we fixed beforehand. Its measurements are mostly of small molecules, and its desorptions mostly of weakly bound ones, near 200 K. The 55 free-energy barriers to desorption from metals were 22% off, mostly too high, which passes, but is no better than guessing one value for all (rev-vdW-DF2 was 30% off, mostly too low, and misses). Without Au and Ag r²SCAN+rVV10's error is 32%, which would miss. The 31 on bare oxides and graphite were 18% off, which passes (rev-vdW-DF2 was 29% off, and misses). The 20 prefactors of desorption were 1.5 decades off, mostly too high, which only just passes, but is no better than guessing one value for all. The 16 free-energy barriers to a first reaction on metals were 26% off, mostly too low, which misses (rev-vdW-DF2 was 26% off, mostly too low, and misses). The 14 free-energy barriers to a layer's decomposition on metals were 51% off, mostly too high, which misses, and is no better than guessing one value for all (rev-vdW-DF2 was 50% off, and misses). The worst was four times too high, in a perfect layer that left its fragments no free site, and 3 more layers gave no value. The 10 chances that a precursor reacts at a collision were 4.2 decades off, too high in 8, which misses, and is no better than guessing one value for all (rev-vdW-DF2 was 4.0 decades off, too high in 8, and misses). About half of those references are our estimates from the dose that saturates a face, whereas the calculation is for its best site. The 12 chances that H₂ or CH₄ reacts at a collision with a metal were 1.6 decades off, too high in 12, which passes (rev-vdW-DF2 was 1.0 decades off, too high in 10, and passes). The 43 full layers' densities were 27% off, which misses. On metals the outcome was right for 42 of 43 molecules that react on heating, and 18 of 27 that leave whole, which misses. Another 5 of its slowest cases hadn't ended. No rate was checked for a precursor of Mo, Ru or Hf, on a native oxide, or for any precursor on a layer.", "In r²SCAN+rVV10, 39 bound states moved by 0.02 eV on average (1% of the binding), and by 0.2 eV at most. The tops of 34 fastest reactions moved by 0.11 eV (11% of the barrier): four were lower by 0.1 to 0.5 eV, and three were higher, the worst by 0.8 and 1.2 eV. Once a slower reaction's top fell by 0.5 eV, which made it the fastest. Both searches share their potentials and their rules for sites, so they can miss the same path.", "Outside the rates, energies are electronic ones, extrapolated to no smearing, with no zero-point, thermal or entropy terms and no spin–orbit coupling. They hold for this slab and coverage, and the slab's size wasn't varied for this case.", "The face is one ideal slab, without steps, defects or impurities other than any that its description names, and it carries one such molecule in each cell.", "These are calculated steps on ideal slabs, and no forecast of whether or where a film grows, even where the methods agree. A rule that we built on such steps called 22 of 50 published cases of selective deposition rightly (44%), where always saying “no selectivity” gets 25.", "The TaN(100) slab isn't in its lowest form. The values here count from the slab as it was prepared, unless they say otherwise. We didn't test whether a state has taken a lower form.", "Our TaN(100) has only three planes, which may be too few. "], "doubts": ["Real cubic TaN has vacancies. This perfect, thin slab distorts, which lifts one top N in four and lowers the energy by about 0.17 eV for each top Ta. That pattern is this cell's, not a measured one, and an adsorbate can change it.", "Some of these results are doubtful; see the notes after them."], "binding": {"value": {"quantity": "adsorption energy, which is negative where it binds. With its sign turned it's the barrier to desorption, if none lies in the way of adsorption", "eV": {"r²SCAN+rVV10": -2.33, "optB88-vdW": -2.07, "rev-vdW-DF2": -1.8, "RPBE": 0.93}, "agreement": "The slab's 3 methods with dispersion agree on the sign, and span 0.53 eV, or 23% of r²SCAN+rVV10's value. RPBE, without dispersion, has the opposite sign to r²SCAN+rVV10."}, "relaxed_poses_above_the_lowest_in_r²SCAN+rVV10_eV": "0.00 (it reacted), 0.02 (it reacted), 0.11 (it reacted), 0.40, 0.92, 0.96, 0.96. These are the relaxations' own energies, before any search for a lower magnetic state.", "held_by": "1 bond between its Hf and the face's N, 1 bond between its O and the face's Ta and 2 bonds between its C and the face's Ta", "shortest_distances_Å": {"its Hf to the face's N": 2.16, "its O to the face's Ta": 2.12, "its C to the face's Ta": 2.62}, "its_most_stretched_bond": "Hf–O, by 19%", "states": {"the surface alone": {"bonded_neighbours_Å": {"Ta65": "N49 2.13, N81 2.15, N84 2.21, N93 2.26, N96 2.31", "N84": "Ta72 2.19, Ta69 2.19, Ta68 2.21, Ta65 2.21, Ta37 2.36"}, "bader_charges_e": {"Ta65": 1.81, "N84": -1.76}, "moments_muB": {"cell": 0.01, "Ta65": -0.01, "N84": 0.0}, "work_function_eV": 3.34, "d_band_centres_from_the_fermi_level_eV": {"Ta65": -0.01}, "dipole_e_Å": 0.37}, "the free molecule": {"bonded_neighbours_Å": {"Hf97": "O129 1.93, 11 C at 2.26 to 2.56", "O129": "C128 1.39, Hf97 1.93"}, "bader_charges_e": {"Hf97": 2.27, "O129": -1.24}, "homo_lumo_gap_eV": {"r²SCAN+rVV10": 4.4}}, "the bound molecule": {"bonded_neighbours_Å": {"Ta65": "O129 2.12, N81 2.21, N96 2.22, N84 2.23, N49 2.27, N93 2.35", "N84": "Hf97 2.16, Ta68 2.17, Ta72 2.18, Ta65 2.23, Ta69 2.26", "Hf97": "N84 2.16, O129 2.31, 11 C at 2.40 to 2.71", "O129": "C128 1.42, Ta65 2.12, Hf97 2.31"}, "bader_charges_e": {"Ta65": 1.99, "N84": -1.69, "Hf97": 2.29, "O129": -1.24, "sum over the atoms from the gas": -0.16}, "moments_muB": {"cell": -0.14, "Ta65": 0.01, "N84": 0.0, "Hf97": 0.0, "O129": 0.0}, "work_function_eV": 2.57, "dipole_e_Å": 0.95}}, "vibrations": {"method": "r²SCAN+rVV10, harmonic, with imaginary wavenumbers written as negative", "moving_atoms": "C14H20HfN2O", "zero_point_energy_less_the_reactants_eV": 0.06, "wavenumbers_per_cm": [3269, 3231, 3227, 3215, 3210, 3204, 3181, 3104, 3083, 3071, 3065, 3062, 3052, 3030, 3030, 3002, 2996, 2988, 2945, 2888, 1528, 1523, 1493, 1491, 1488, 1483, 1477, 1471, 1459, 1452, 1451, 1434, 1426, 1421, 1414, 1389, 1383, 1382, 1369, 1269, 1260, 1256, 1244, 1207, 1185, 1163, 1101, 1099, 1079, 1063, 1055, 1044, 1044, 1032, 1030, 1008, 1003, 970, 954, 922, 921, 890, 871, 865, 857, 839, 825, 813, 800, 654, 647, 629, 624, 617, 612, 609, 594, 538, 478, 471, 441, 419, 396, 367, 359, 347, 343, 337, 331, 323, 301, 290, 281, 272, 269, 262, 254, 243, 226, 221, 211, 208, 178, 155, 148, 137, 128, 106, 94, 83, 64, 55, 45, 37]}, "positions_Å": "N49 4.65 4.84 8.15; Ta65 4.77 4.57 10.40; Ta68 4.78 1.68 10.24; Ta69 7.61 4.54 10.29; Ta72 7.64 1.66 10.32; N81 6.20 6.24 10.46; N84 6.19 3.03 11.19; N93 3.10 6.21 10.29; N96 3.10 3.10 10.40; Hf97 6.28 3.08 13.35; C98 7.14 4.80 15.05; C99 7.15 5.58 13.89; C100 6.45 6.88 13.70; C101 8.09 4.99 12.99; C102 8.69 3.88 13.65; C103 8.09 3.75 14.91; H104 6.54 5.01 15.93; H105 5.77 6.85 12.85; H106 7.17 7.67 13.49; H107 5.89 7.16 14.59; H108 8.55 5.54 12.16; H109 9.47 3.26 13.23; H110 8.33 3.00 15.65; C111 4.02 2.02 13.95; C112 4.85 0.89 14.03; C113 4.63 -0.43 13.37; C114 5.79 1.11 15.07; C115 5.48 2.33 15.69; C116 4.41 2.92 14.99; H117 3.20 2.16 13.27; H118 4.20 -1.13 14.10; H119 5.56 -0.89 13.01; H120 3.92 -0.35 12.54; H121 6.57 0.42 15.36; H122 5.99 2.75 16.54; H123 3.92 3.85 15.24; C124 7.76 1.24 12.90; H125 7.31 0.25 12.82; H126 8.68 1.21 12.29; H127 8.23 1.28 13.89; C128 3.72 5.27 13.22; O129 4.73 4.57 12.52; H130 3.42 6.16 12.66; H131 4.08 5.58 14.20; H132 2.83 4.64 13.35"}, "notes_on_the_binding": ["In optB88-vdW the atoms' moments differ much from r²SCAN+rVV10's in the surface alone and the bound molecule.", "In rev-vdW-DF2 the atoms' moments differ much from r²SCAN+rVV10's in the surface alone and the bound molecule.", "In RPBE the atoms' moments differ much from r²SCAN+rVV10's in the surface alone and the bound molecule."], "reactions": [{"sort": "scission of its Hf–Me bond", "equation": "Hf(MeCp)₂Me(OMe) → Hf(MeCp)₂(OMe)* + Me*", "reacting_bonds": {"where_the_path's_search_began": "with only the ligand brought to a Ta atom bonded to five N", "bonds_to_break": ["Hf97–C124"], "pairs_that_the_search_drew_together": ["C124–Ta65"]}, "outcome": "No barrier was found along this path. DFT followed it downhill to the reacted state. It starts 0.01 eV below the reactants apart, with the gas's nearest atom 3.6 Å from one of the surface's.", "doubts": ["Some of these results are doubtful; see the notes after them."], "values": [{"quantity": "reaction energy with all the products on the surface, from the reactants apart", "eV": {"r²SCAN+rVV10": -2.75, "optB88-vdW": -2.43, "rev-vdW-DF2": -2.12, "RPBE": 0.67}, "agreement": "The slab's 3 methods with dispersion agree on the sign, and span 0.63 eV, or 23% of r²SCAN+rVV10's value. RPBE, without dispersion, has the opposite sign to r²SCAN+rVV10."}], "notes": ["In optB88-vdW the atoms' moments differ much from r²SCAN+rVV10's in the surface before the step and the path's end.", "In rev-vdW-DF2 the atoms' moments differ much from r²SCAN+rVV10's in the surface before the step and the path's end.", "In RPBE the atoms' moments differ much from r²SCAN+rVV10's in the surface before the step and the path's end."], "states": [{"state": "the path's start", "is": "no minimum, but the point from which DFT's free relaxation began, as the potential's search placed it", "energy_eV": -0.01, "lengths_Å": {"Hf97–C124": 2.27, "C124–Ta65": 4.47}}, {"state": "the path's end", "is": "a minimum", "energy_eV": -2.75, "lengths_Å": {"Hf97–C124": 3.43, "C124–Ta65": 2.28}, "bonded_neighbours_Å": {"Ta65": "N84 2.23, N93 2.25, N96 2.26, N81 2.27, N49 2.36, C124 2.28", "Hf97": "O129 2.07, N81 2.07, 10 C at 2.49 to 2.65", "C124": "H126 1.09, H125 1.10, H127 1.10, Ta65 2.28"}, "bader_charges_e": {"Ta65": 1.95, "Hf97": 2.28, "C124": -0.38, "sum over the atoms from the gas": -0.18}, "moments_muB": {"cell": 0.92, "Ta65": 0.01, "Hf97": 0.0, "C124": 0.0}, "work_function_eV": 2.4, "dipole_e_Å": 1.11, "other_bonds_since_the_reactants": "Ta70–O129 and N81–Hf97 formed"}], "positions_Å": {"the path's end": "N49 4.63 4.85 8.07; Ta65 4.69 4.65 10.42; Ta70 7.67 7.67 10.39; N81 6.18 6.15 11.26; N84 6.26 3.08 10.54; N93 3.05 6.20 10.38; N96 3.09 3.06 10.28; Hf97 6.53 6.51 13.27; C98 8.05 5.67 15.11; C99 8.87 5.47 13.97; C100 10.22 6.03 13.73; C101 8.23 4.51 13.15; C102 7.06 4.06 13.82; C103 6.94 4.78 15.02; H104 8.28 6.33 15.93; H105 10.32 6.44 12.72; H106 10.97 5.23 13.81; H107 10.49 6.81 14.45; H108 8.70 3.99 12.32; H109 6.39 3.30 13.45; H110 6.18 4.64 15.77; C111 5.54 7.86 15.16; C112 5.46 8.78 14.10; C113 6.04 10.16 14.06; C114 4.56 8.25 13.14; C115 4.03 7.04 13.65; C116 4.65 6.78 14.89; H117 6.12 7.99 16.06; H118 6.85 10.29 14.77; H119 5.25 10.88 14.32; H120 6.39 10.43 13.06; H121 4.14 8.81 12.31; H122 3.31 6.42 13.14; H123 4.43 5.95 15.53; C124 4.16 4.13 12.57; H125 3.08 4.29 12.69; H126 4.62 4.58 13.46; H127 4.30 3.04 12.69; C128 8.76 8.78 13.22; O129 7.90 7.87 12.55; H130 8.52 9.81 12.94; H131 9.80 8.60 12.95; H132 8.64 8.67 14.30"}, "notes_on_the_results": {"doubts": ["The single point of the surface before the step has a force of 0.10 eV/Å, where the run that made its structure had 0.03. That run had no spin, and the single point has moments."]}}], "other_sorts_that_were_searched": [{"sort": "scission of one of its C–H bonds on the face's metal atoms", "equation": "Hf(MeCp)₂Me(OMe) → C₁₄H₁₉HfO* + H*, by C–H scission, on the face's metal atoms", "outcome": "The potential ranked it behind those above, so DFT didn't follow it."}, {"sort": "scission of one of its C–H bonds at the face's N", "equation": "Hf(MeCp)₂Me(OMe) → C₁₄H₁₉HfO* + H*, by C–H scission, with the H going to the face's N", "outcome": "The potential ranked it behind those above, so DFT didn't follow it."}, {"sort": "scission of its Hf–OMe bond", "equation": "Hf(MeCp)₂Me(OMe) → Hf(MeCp)₂Me* + OMe*", "outcome": "The potential ranked it behind those above, so DFT didn't follow it."}], "rates": {"about": "Rates are by transition-state theory, from each named method's energies on r²SCAN+rVV10's structures, with a value for each temperature. The spread is the range of the methods' logarithms. rev-vdW-DF2 and optB88-vdW are close kin, so their agreement shows little. Gases are ideal, with their translation, rigid rotation, symmetry number and spin. Calculated vibrations are r²SCAN+rVV10's harmonic ones, of the whole molecule and of the surface's light atoms that it engages. A small imaginary one counts as real, and any under 50 cm⁻¹ is raised to that. Every site is taken to cover 0.2 nm², to match the calculated one, to ignore its neighbours and to trap each molecule that strikes it while it's empty. Desorption follows from that by detailed balance. “At once” marks a constant over kT/h, about 10¹³ s⁻¹, where this theory fails and no spread is given. A reaction's rate is how fast an unreacted site is converted for good, if that were its only reaction. A product can fall back until its by-product leaves, or until a further step uses it up, which is assumed to take a second. Only the time that a site spends unreacted is counted, so a rate can exceed that step's. A reaction with no barrier, whose product lies below the bound molecule, is taken straight from the gas, with no wait as that molecule, so its rate is an upper limit. The rate includes the wait for a molecule, so it can't exceed the collisions, and methods that all reach that limit may still differ on the barrier. Tunnelling, other conformers and a weakly bound molecule's free gliding are left out, so the spread isn't the whole error. These are single steps on an ideal face, and not rates of growth.", "celsius": [150, 250, 350, 450], "gas_pressure_Pa": 10, "log10_collisions_with_a_site_per_second": [4.1, 4.1, 4.0, 4.0], "the_whole_molecule": {"vibrations": "calculated", "entropy_of_adsorption_J_per_mol_K_at_250_C_and_1_bar": -261, "desorption": {"log10_prefactor_per_second_at_250_C": 21.5, "arrhenius_activation_energy_eV_at_250_C": {"r²SCAN+rVV10": 2.23, "rev-vdW-DF2": 1.71, "optB88-vdW": 1.98}, "log10_rate_constant_per_second": {"r²SCAN+rVV10": [-5.1, 0.0, 3.4, 5.9], "rev-vdW-DF2": [1.1, 5.0, 7.6, 9.5], "optB88-vdW": [-2.1, 2.5, 5.5, 7.7], "spread": [6.2, 5.0, 4.2, 3.6]}}, "log10_share_of_sites_taken_if_it_did_not_react": {"r²SCAN+rVV10": [0.0, 0.0, -0.1, -1.9], "rev-vdW-DF2": [0.0, -1.0, -3.6, -5.5], "optB88-vdW": [0.0, 0.0, -1.5, -3.7], "spread": [0.0, 1.0, 3.5, 3.6]}}, "reactions": [{"equation": "Hf(MeCp)₂Me(OMe) → Hf(MeCp)₂(OMe)* + Me*", "note": "No barrier was found on the path to its product. By r²SCAN+rVV10 at 450 °C its product mostly falls back, so its rate rests on the assumed further step, and would be higher if that is quicker.", "vibrations": "calculated", "log10_rate_of_first_reaching_its_product_per_site_per_second": {"r²SCAN+rVV10": [4.1, 4.1, 4.0, 4.0], "rev-vdW-DF2": [4.1, 4.1, 4.0, 4.0], "optB88-vdW": [4.1, 4.1, 4.0, 4.0], "spread": [0.0, 0.0, 0.0, 0.0]}, "log10_rate_per_site_per_second": {"r²SCAN+rVV10": [4.1, 4.1, 3.7, 1.1], "rev-vdW-DF2": [4.1, 2.2, -1.0, -3.3], "optB88-vdW": [4.1, 4.0, 1.5, -1.1], "spread": [0.0, 1.9, 4.7, 4.4]}}]}, "notes_on_the_results": {"doubts": ["The single point of the surface alone has a force of 0.10 eV/Å, where the run that made its structure had 0.03. That run had no spin, and the single point has moments.", "The single point of the bound molecule has a force of 0.13 eV/Å, where the run that made its structure had 0.03. That run had no spin, and the single point has moments.", "The program warned of the electronic state or energy of the bound molecule (changed order)."]}, "run_times": ["placing of the adsorbate's starts, by geometry alone: 11 s on 4 vCPUs (Intel Xeon).", "relaxations with a learned potential, and not DFT, 2 runs (132 atoms): 3 to 46 s each on one shared H100.", "anneals by molecular dynamics, and relaxations with a learned potential, and not DFT, 2 runs (132 atoms): 35 to 37 s each on one shared H100.", "search for poses with the learned potential PET-MAD-S 1.6.0 and D3 (132 atoms): 1,465 s on 16 vCPUs (AMD EPYC).", "r²SCAN+rVV10 relaxation, with the learned potential PET-MAD choosing the steps, 9 runs (96 to 132 atoms): 387 to 3,410 s each on 16 vCPUs (AMD EPYC, Intel Xeon).", "r²SCAN+rVV10 single point, with a search for lower electronic states, 5 runs (96 to 132 atoms): 3,287 to 12,621 s each on 32 vCPUs (AMD EPYC, Intel Xeon).", "r²SCAN+rVV10 relaxation of a molecule in the DFT code, with the learned potential PET-MAD choosing the steps (36 atoms): 74 s on 16 vCPUs (AMD EPYC).", "r²SCAN+rVV10 single point of a molecule in the DFT code, with a search for lower electronic states (36 atoms): 57 s on 16 vCPUs (AMD EPYC).", "search for the step's paths with the learned potential PET-MAD and D3(BJ), 4 runs (132 atoms): 2,402 to 5,086 s each on 32 vCPUs (AMD EPYC, Intel Xeon).", "r²SCAN+rVV10 search for saddles and their ends in the DFT code, with the learned potential PET-MAD choosing the steps (132 atoms): 6,950 s on 32 vCPUs (Intel Xeon).", "rev-vdW-DF2 single point of a molecule in the DFT code, with a search for lower electronic states (36 atoms): 27 s on 16 vCPUs (AMD EPYC).", "optB88-vdW single point of a molecule in the DFT code, with a search for lower electronic states (36 atoms): 40 s on 16 vCPUs (Intel Xeon).", "RPBE single point of a molecule in the DFT code, with a search for lower electronic states (36 atoms): 17 s on 16 vCPUs (AMD EPYC).", "rev-vdW-DF2 single point, with a search for lower electronic states, 3 runs (96 to 132 atoms): 524 to 1,555 s each on 32 vCPUs (AMD EPYC, Intel Xeon).", "optB88-vdW single point, with a search for lower electronic states, 3 runs (96 to 132 atoms): 490 to 1,499 s each on 32 vCPUs (AMD EPYC, Intel Xeon).", "RPBE single point, with a search for lower electronic states, 3 runs (96 to 132 atoms): 717 to 2,098 s each on 32 vCPUs (AMD EPYC, Intel Xeon).", "r²SCAN+rVV10 force constants by finite differences in the DFT code, 19 runs (36 to 132 atoms): 1,591 to 11,371 s each on 16 vCPUs (AMD EPYC, Intel Xeon)."]}